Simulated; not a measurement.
{"formula": "Cs2DyLuS4", "space_group": "P-3m1", "property": "effective masses", "method": {"name": "r²SCAN+rVV10 without spin–orbit coupling or phonons, as the bare bands' conductivity masses, averaged over each edge's carriers at 300 K", "program": "Our DFT code and BoltzTraP2 26.3.1", "known_error": "We have no test with 4f electrons in the core, and in our tests against HSE06 with spin–orbit coupling, r²SCAN's mean masses were 8% off for the electrons of 12 semiconductors and 13% off for the holes of nine, which were mostly too light."}, "notes": ["A carrier's mass is the harmonic mean over directions.", "The distance to the next band is the least at one k-point, among the states within 0.1 eV of the edge.", "Real 4f levels, which are left out, can lie within the gap, and then take the place of a band edge.", "Spin–orbit coupling splits a degenerate valence top, and can make the holes' density-of-states mass lighter.", "The remaining notes are on the crystal's structure and ground state.", "Dy is calculated as trivalent, with its 4f electrons held in the core, so their moment and levels are left out. Its PAW file is pslibrary's, regenerated with an added f projector that was set by agreement with VASP.", "The gap in r²SCAN+rVV10 is usually too narrow, but the 4f levels that are left out, above all Pr's and Tb's, can really lie inside a wide gap, and make the real one narrower still."], "structure": {"cell": {"a": 4.011, "c": 15.99}, "sites": [["Cs", "2d", "1/3", "2/3", 0.2517], ["Dy", "1a", 0, 0, 0], ["Lu", "1b", 0, 0, 0.5], ["S", "2d", "1/3", "2/3", 0.5891], ["S", "2d", "1/3", "2/3", 0.9072]], "relaxed_in": "r²SCAN+rVV10", "starting_structure": "a calculated one from the Open Quantum Materials Database"}, "values": {"electron_mass_mₑ": 0.49, "electron_masses_by_direction_mₑ": {"in the ab plane": 0.45, "along c": 0.58}, "electron_density_of_states_mass_mₑ": 1.1, "effective_density_of_conduction_states_at_300_K_per_cm3": 3e+19, "conduction_bottom_at": "M", "distance_to_the_next_conduction_band_eV": 0.38, "hole_mass_mₑ": 1.1, "hole_masses_by_direction_mₑ": {"in the ab plane": 0.75, "along c": 16}, "hole_density_of_states_mass_mₑ": 2.6, "effective_density_of_valence_states_at_300_K_per_cm3": 1e+20, "valence_top_at": "Γ", "distance_to_the_next_valence_band_eV": 0.0}, "ground_state": {"method": "r²SCAN+rVV10", "program": "our DFT code", "energy_above_hull_meV_per_atom": 2, "magnetic_order_without_4f_moments": "none"}, "notes_on_the_results": {"notes": ["Two bands meet at the valence top, to within 5 meV."]}, "run_times": {"this_property": ["Our DFT code, r²SCAN+rVV10 single point with band energies, 2 runs (8 atoms, 72 k-points): 13 s (bands at 1 k-point) and 17 s (bands at 36 k-points) on 4 vCPUs (Intel Xeon).", "Our DFT code, r²SCAN+rVV10 single point with band energies, 4 runs (8 atoms, 72 k-points): from 7 s (bands at 224 k-points) to 12 s (bands at 320 k-points) on 16 vCPUs (Intel Xeon), summing to 36 s.", "BoltzTraP2, band interpolation and Boltzmann transport (8 atoms, 7 bands, 368 irreducible k-points): 8 s on 4 vCPUs (AMD EPYC).", "Together these used 12 vCPU-minutes."]}}